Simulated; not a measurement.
{"material": "NiAl(110) on Ni₂Si(101) (Co₂Si structure)", "family": "metal films on silicides and a germanide", "design": {"metal": "NiAl(110)", "substrate": "Ni2Si(101)"}, "interface": "NiAl(110) on Ni₂Si(101) (Co₂Si structure)", "metal_structure": "caesium chloride", "model": "A clean film on a clean face, at 0 K. It is strained to a common cell with at least six of its atoms to a layer, and never to a smaller one or a multiple of that, even where the two lattices match, so it usually meets the face at many different sites. The work of adhesion is the work to part them, or twice the metal's surface energy if that is less. The contact angle follows from it by the Young–Dupré equation.", "method": "r²SCAN+rVV10 with PAW at 450 eV, in the DFT code. The learned potential PET-MAD searched for the face's reconstruction and the film's placing, and DFT relaxed the lowest that it found, with the ceramic's lower half held and the film's outer layers rigid. There is no dipole correction. Each material's crystal and surface energy, and an insulator's band edges, were calculated once beforehand, and aren't among this design's timed runs.", "check_against_measurements": {"summary": "No measurement of wetting was found for these crystals, so the values are unchecked. On insulating oxides and halides, the same method's changes were 0.73 J/m² off, against 0.84 for predicting none.", "properties": {}}, "warnings": ["The film is perfectly ordered, and none of its elements is let gather at a face. Its contact angle is only formal."], "work_of_adhesion_J_per_m2": 3.56, "work_to_part_J_per_m2": 3.56, "work_to_part_before_sides_relax_J_per_m2": 4.03, "work_to_part_by_PET_MAD_J_per_m2": 2.95, "given_back_as_sides_relax_J_per_m2": {"film": 0.31, "ceramic": 0.16}, "contact_angle_degrees": 38, "metal_surface_energy_J_per_m2": 2.0, "ceramic_surface_energy_mean_of_both_faces_J_per_m2": 2.36, "first_layer_above_highest_ceramic_atom_angstrom": 1.75, "first_layer_to_nearest_ceramic_atom": {"Al–Si": {"least_angstrom": 2.47, "mean_angstrom": 2.96, "film_atoms": 8, "film_atoms_near_the_least": 4, "near_means_within_angstrom": 0.35}, "Al–Ni": {"least_angstrom": 2.31, "mean_angstrom": 2.39, "film_atoms": 8, "film_atoms_near_the_least": 8, "near_means_within_angstrom": 0.35}, "Ni–Si": {"least_angstrom": 2.21, "mean_angstrom": 2.38, "film_atoms": 8, "film_atoms_near_the_least": 7, "near_means_within_angstrom": 0.35}, "Ni–Ni": {"least_angstrom": 2.47, "mean_angstrom": 2.62, "film_atoms": 8, "film_atoms_near_the_least": 8, "near_means_within_angstrom": 0.35}}, "in_the_top_angstrom_of_a_cell_of_the_bare_face": "2 Si and 3 Ni", "area_angstrom2": 94.7, "film_principal_strains": [0.0576, -0.0306], "angle_as_laid_between_film_shortest_in_plane_bond_and_face_shortest_repeat_degrees": 57.0, "k_mesh": [3, 3, 1], "crystals": ["Ni₂Si is indexed in Pnma, with a = 4.908 Å, b = 3.693 Å, c = 6.997 Å, as DFT relaxed it. It started from the Crystallography Open Database's entry 2310985, which PET-MAD relaxed first.", "NiAl is indexed in Pm-3m, with a = 2.857 Å, as DFT relaxed it. It started from the Crystallography Open Database's entry 9008802, which PET-MAD relaxed first."], "structure_relaxed_by_PET_MAD": {"cell_angstrom": [[-8.547, 0.0, 0.0], [0.0, -11.08, 0.0], [0.0, 0.0, 29.908]], "elements": ["Si", "Si", "Si", "Ni", "Ni", "Ni", "Ni", "Ni", "Ni", "Ni", "Ni", "Ni", "Si", "Si", "Si", "Ni", "Ni", "Ni", "Ni", "Ni", "Ni", "Si", "Si", "Si", "Ni", "Ni", "Ni", "Ni", "Ni", "Ni", "Ni", "Ni", "Ni", "Si", "Si", "Si", "Si", "Si", "Si", "Ni", "Ni", "Ni", "Ni", "Ni", "Ni", "Ni", "Ni", "Ni", "Si", "Si", "Si", "Ni", "Ni", "Ni", "Ni", "Ni", "Ni", "Si", "Si", "Si", "Ni", "Ni", "Ni", "Ni", "Ni", "Ni", "Ni", "Ni", "Ni", "Si", "Si", "Si", "Si", "Si", "Si", "Ni", "Ni", "Ni", "Ni", "Ni", "Ni", "Ni", "Ni", "Ni", "Si", "Si", "Si", "Ni", "Ni", "Ni", "Ni", "Ni", "Ni", "Si", "Si", "Si", "Ni", "Ni", "Ni", "Ni", "Ni", "Ni", "Ni", "Ni", "Ni", "Si", "Si", "Si", "Al", "Al", "Al", "Al", "Al", "Al", "Al", "Al", "Ni", "Ni", "Ni", "Ni", "Ni", "Ni", "Ni", "Ni", "Al", "Al", "Al", "Al", "Al", "Al", "Al", "Al", "Ni", "Ni", "Ni", "Ni", "Ni", "Ni", "Ni", "Ni", "Al", "Al", "Al", "Al", "Al", "Al", "Al", "Al", "Ni", "Ni", "Ni", "Ni", "Ni", "Ni", "Ni", "Ni", "Al", "Al", "Al", "Al", "Al", "Al", "Al", "Al", "Ni", "Ni", "Ni", "Ni", "Ni", "Ni", "Ni", "Ni"], "positions_angstrom": [[-4.565, -6.465, 5.5], [-4.565, -2.772, 5.5], [-4.565, -10.158, 5.5], [-2.954, -4.619, 5.728], [-2.954, -0.926, 5.728], [-2.954, -8.312, 5.728], [-6.806, -6.465, 6.047], [-6.806, -2.772, 6.047], [-6.806, -10.158, 6.047], [-0.358, -4.619, 5.968], [-0.358, -0.926, 5.968], [-0.358, -8.312, 5.968], [-1.615, -6.465, 5.98], [-1.615, -2.772, 5.98], [-1.615, -10.159, 5.98], [-5.164, -4.618, 6.659], [-5.164, -0.925, 6.659], [-5.164, -8.312, 6.659], [-3.466, -6.464, 7.516], [-3.466, -2.771, 7.516], [-3.466, -10.158, 7.516], [-7.253, -4.617, 7.457], [-7.253, -0.924, 7.457], [-7.253, -8.311, 7.457], [-0.068, -6.464, 7.761], [-0.068, -2.771, 7.761], [-0.068, -10.157, 7.761], [-1.872, -4.617, 7.993], [-1.872, -0.924, 7.993], [-1.872, -8.31, 7.993], [-5.942, -6.464, 8.396], [-5.942, -2.771, 8.396], [-5.942, -10.157, 8.396], [-4.159, -4.617, 8.668], [-4.159, -0.924, 8.668], [-4.159, -8.31, 8.668], [-1.65, -6.463, 9.381], [-1.65, -2.77, 9.381], [-1.65, -10.157, 9.381], [-8.43, -4.617, 9.55], [-8.43, -0.924, 9.55], [-8.43, -8.31, 9.55], [-3.958, -6.463, 10.061], [-3.958, -2.77, 10.061], [-3.958, -10.157, 10.061], [-5.89, -4.617, 10.109], [-5.89, -0.924, 10.109], [-5.89, -8.31, 10.109], [-7.248, -6.463, 10.306], [-7.248, -2.77, 10.306], [-7.248, -10.156, 10.306], [-2.325, -4.616, 10.574], [-2.325, -0.923, 10.574], [-2.325, -8.31, 10.574], [-0.707, -6.478, 11.464], [-0.708, -2.762, 11.463], [-0.703, -10.158, 11.451], [-4.29, -4.617, 11.772], [-4.3, -0.921, 11.777], [-4.298, -8.318, 11.778], [-5.661, -6.463, 11.965], [-5.661, -2.773, 11.963], [-5.656, -10.16, 12.012], [-7.587, -4.617, 11.961], [-7.594, -0.905, 11.964], [-7.591, -8.336, 11.967], [-3.094, -6.481, 12.433], [-3.092, -2.754, 12.436], [-3.024, -10.163, 12.396], [-1.356, -4.618, 12.668], [-1.345, -0.906, 12.709], [-1.35, -8.334, 12.711], [-7.534, -6.49, 13.303], [-7.529, -2.748, 13.311], [-7.586, -10.161, 13.345], [-5.655, -4.617, 13.692], [-5.708, -0.975, 13.696], [-5.69, -8.265, 13.699], [-1.254, -6.437, 14.058], [-1.253, -2.812, 14.075], [-1.332, -10.149, 14.25], [-3.069, -4.618, 14.221], [-3.005, -0.942, 14.291], [-3.035, -8.303, 14.283], [-4.362, -6.443, 14.492], [-4.36, -2.791, 14.493], [-4.355, -10.172, 14.273], [-8.109, -4.62, 14.492], [-8.244, -0.915, 14.54], [-8.224, -8.325, 14.546], [-6.477, -6.435, 15.294], [-6.47, -2.813, 15.31], [-6.334, -10.148, 15.232], [-1.403, -4.607, 15.828], [-1.618, -0.788, 16.199], [-1.589, -8.45, 16.15], [-2.746, -6.42, 16.143], [-2.762, -2.82, 16.159], [-3.164, -10.151, 16.184], [-4.778, -4.634, 16.155], [-4.73, -1.08, 16.076], [-4.733, -8.123, 16.119], [-0.194, -6.549, 16.293], [-0.179, -2.656, 16.327], [0.036, -10.175, 16.393], [-7.118, -4.627, 16.509], [-6.919, -0.902, 16.385], [-6.933, -8.332, 16.414], [-4.029, -6.087, 18.145], [-8.192, -6.051, 18.479], [-3.893, -8.849, 18.238], [-8.302, -8.826, 18.441], [-3.886, -11.578, 18.22], [-8.308, -11.611, 18.418], [-4.011, -14.352, 18.171], [-8.218, -14.386, 18.493], [-6.053, -4.672, 18.456], [-1.896, -4.678, 18.106], [-6.065, -7.503, 18.348], [-1.787, -7.397, 18.302], [-6.152, -10.207, 17.871], [-1.764, -10.211, 18.247], [-6.074, -12.942, 18.282], [-1.788, -13.025, 18.327], [-6.072, -6.09, 20.388], [-1.841, -6.039, 20.322], [-6.091, -8.874, 20.311], [-1.849, -8.823, 20.334], [-6.092, -11.571, 20.284], [-1.851, -11.605, 20.338], [-6.075, -14.336, 20.38], [-1.847, -14.399, 20.327], [-3.964, -4.68, 20.294], [-8.197, -4.68, 20.434], [-3.951, -7.452, 20.28], [-8.231, -7.464, 20.4], [-3.954, -10.22, 20.33], [-8.278, -10.222, 20.422], [-3.954, -12.977, 20.276], [-8.241, -12.967, 20.4], [-3.989, -6.064, 22.388], [-8.262, -6.064, 22.388], [-3.989, -8.834, 22.388], [-8.262, -8.834, 22.388], [-3.989, -11.604, 22.388], [-8.262, -11.604, 22.388], [-3.989, -14.374, 22.388], [-8.262, -14.374, 22.388], [-6.126, -4.679, 22.388], [-1.852, -4.679, 22.388], [-6.126, -7.449, 22.388], [-1.852, -7.449, 22.388], [-6.126, -10.219, 22.388], [-1.852, -10.219, 22.388], [-6.126, -12.989, 22.388], [-1.852, -12.989, 22.388], [-6.126, -6.064, 24.408], [-1.852, -6.064, 24.408], [-6.126, -8.834, 24.408], [-1.852, -8.834, 24.408], [-6.126, -11.604, 24.408], [-1.852, -11.604, 24.408], [-6.126, -14.374, 24.408], [-1.852, -14.374, 24.408], [-3.989, -4.679, 24.408], [-8.262, -4.679, 24.408], [-3.989, -7.449, 24.408], [-8.262, -7.449, 24.408], [-3.989, -10.219, 24.408], [-8.262, -10.219, 24.408], [-3.989, -12.989, 24.408], [-8.262, -12.989, 24.408]]}, "structure_relaxed_by_DFT": {"cell_angstrom": [[-8.547, 0.0, 0.0], [0.0, -11.08, 0.0], [0.0, 0.0, 29.908]], "elements": ["Si", "Si", "Si", "Ni", "Ni", "Ni", "Ni", "Ni", "Ni", "Ni", "Ni", "Ni", "Si", "Si", "Si", "Ni", "Ni", "Ni", "Ni", "Ni", "Ni", "Si", "Si", "Si", "Ni", "Ni", "Ni", "Ni", "Ni", "Ni", "Ni", "Ni", "Ni", "Si", "Si", "Si", "Si", "Si", "Si", "Ni", "Ni", "Ni", "Ni", "Ni", "Ni", "Ni", "Ni", "Ni", "Si", "Si", "Si", "Ni", "Ni", "Ni", "Ni", "Ni", "Ni", "Si", "Si", "Si", "Ni", "Ni", "Ni", "Ni", "Ni", "Ni", "Ni", "Ni", "Ni", "Si", "Si", "Si", "Si", "Si", "Si", "Ni", "Ni", "Ni", "Ni", "Ni", "Ni", "Ni", "Ni", "Ni", "Si", "Si", "Si", "Ni", "Ni", "Ni", "Ni", "Ni", "Ni", "Si", "Si", "Si", "Ni", "Ni", "Ni", "Ni", "Ni", "Ni", "Ni", "Ni", "Ni", "Si", "Si", "Si", "Al", "Al", "Al", "Al", "Al", "Al", "Al", "Al", "Ni", "Ni", "Ni", "Ni", "Ni", "Ni", "Ni", "Ni", "Al", "Al", "Al", "Al", "Al", "Al", "Al", "Al", "Ni", "Ni", "Ni", "Ni", "Ni", "Ni", "Ni", "Ni", "Al", "Al", "Al", "Al", "Al", "Al", "Al", "Al", "Ni", "Ni", "Ni", "Ni", "Ni", "Ni", "Ni", "Ni", "Al", "Al", "Al", "Al", "Al", "Al", "Al", "Al", "Ni", "Ni", "Ni", "Ni", "Ni", "Ni", "Ni", "Ni"], "positions_angstrom": [[-4.565, -6.465, 5.5], [-4.565, -2.772, 5.5], [-4.565, -10.158, 5.5], [-2.954, -4.619, 5.728], [-2.954, -0.926, 5.728], [-2.954, -8.312, 5.728], [-6.806, -6.465, 6.047], [-6.806, -2.772, 6.047], [-6.806, -10.158, 6.047], [-0.358, -4.619, 5.968], [-0.358, -0.926, 5.968], [-0.358, -8.312, 5.968], [-1.615, -6.465, 5.98], [-1.615, -2.772, 5.98], [-1.615, -10.159, 5.98], [-5.164, -4.618, 6.659], [-5.164, -0.925, 6.659], [-5.164, -8.312, 6.659], [-3.466, -6.464, 7.516], [-3.466, -2.771, 7.516], [-3.466, -10.158, 7.516], [-7.253, -4.617, 7.457], [-7.253, -0.924, 7.457], [-7.253, -8.311, 7.457], [-0.068, -6.464, 7.761], [-0.068, -2.771, 7.761], [-0.068, -10.157, 7.761], [-1.872, -4.617, 7.993], [-1.872, -0.924, 7.993], [-1.872, -8.31, 7.993], [-5.942, -6.464, 8.396], [-5.942, -2.771, 8.396], [-5.942, -10.157, 8.396], [-4.159, -4.617, 8.668], [-4.159, -0.924, 8.668], [-4.159, -8.31, 8.668], [-1.65, -6.463, 9.381], [-1.65, -2.77, 9.381], [-1.65, -10.157, 9.381], [-8.43, -4.617, 9.55], [-8.43, -0.924, 9.55], [-8.43, -8.31, 9.55], [-3.958, -6.463, 10.061], [-3.958, -2.77, 10.061], [-3.958, -10.157, 10.061], [-5.89, -4.617, 10.109], [-5.89, -0.924, 10.109], [-5.89, -8.31, 10.109], [-7.248, -6.463, 10.306], [-7.248, -2.77, 10.306], [-7.248, -10.156, 10.306], [-2.325, -4.616, 10.574], [-2.325, -0.923, 10.574], [-2.325, -8.31, 10.574], [-0.706, -6.475, 11.447], [-0.707, -2.768, 11.447], [-0.703, -10.16, 11.449], [-4.291, -4.622, 11.749], [-4.302, -0.924, 11.741], [-4.301, -8.32, 11.744], [-5.658, -6.462, 11.94], [-5.659, -2.784, 11.943], [-5.663, -10.161, 11.994], [-7.599, -4.624, 11.978], [-7.6, -0.928, 11.968], [-7.6, -8.314, 11.971], [-3.106, -6.484, 12.45], [-3.106, -2.76, 12.449], [-3.066, -10.163, 12.433], [-1.367, -4.623, 12.641], [-1.352, -0.916, 12.682], [-1.353, -8.328, 12.681], [-7.438, -6.486, 13.349], [-7.453, -2.76, 13.338], [-7.569, -10.163, 13.31], [-5.62, -4.631, 13.685], [-5.639, -0.985, 13.666], [-5.639, -8.262, 13.673], [-1.189, -6.434, 14.025], [-1.193, -2.818, 14.032], [-1.262, -10.159, 14.178], [-3.053, -4.627, 14.203], [-2.968, -0.952, 14.277], [-2.98, -8.298, 14.27], [-4.336, -6.463, 14.525], [-4.33, -2.788, 14.516], [-4.307, -10.167, 14.377], [-8.066, -4.625, 14.501], [-8.191, -0.929, 14.527], [-8.181, -8.319, 14.532], [-6.425, -6.447, 15.363], [-6.419, -2.812, 15.335], [-6.357, -10.171, 15.17], [-1.395, -4.625, 15.774], [-1.535, -0.838, 16.148], [-1.526, -8.423, 16.12], [-2.717, -6.438, 16.131], [-2.723, -2.823, 16.137], [-2.988, -10.167, 16.174], [-4.742, -4.629, 16.136], [-4.693, -1.02, 16.058], [-4.693, -8.235, 16.07], [-0.171, -6.53, 16.292], [-0.156, -2.721, 16.297], [0.027, -10.174, 16.371], [-7.062, -4.619, 16.51], [-6.887, -0.897, 16.378], [-6.89, -8.376, 16.39], [-3.942, -6.058, 18.143], [-8.102, -6.043, 18.459], [-3.799, -8.828, 18.193], [-8.242, -8.812, 18.418], [-3.796, -11.572, 18.188], [-8.244, -11.59, 18.409], [-3.932, -14.344, 18.153], [-8.12, -14.359, 18.467], [-5.967, -4.657, 18.429], [-1.773, -4.665, 18.05], [-5.98, -7.499, 18.28], [-1.697, -7.369, 18.273], [-6.073, -10.193, 17.818], [-1.691, -10.2, 18.27], [-5.985, -12.903, 18.258], [-1.698, -13.028, 18.285], [-5.995, -6.087, 20.334], [-1.77, -6.018, 20.281], [-6.018, -8.859, 20.25], [-1.787, -8.798, 20.296], [-6.02, -11.548, 20.241], [-1.788, -11.604, 20.298], [-5.998, -14.313, 20.332], [-1.773, -14.388, 20.283], [-3.893, -4.664, 20.248], [-8.092, -4.664, 20.39], [-3.877, -7.435, 20.229], [-8.151, -7.448, 20.364], [-3.867, -10.202, 20.273], [-8.225, -10.204, 20.384], [-3.878, -12.967, 20.229], [-8.158, -12.954, 20.365], [-3.989, -6.049, 22.338], [-8.262, -6.049, 22.338], [-3.989, -8.818, 22.338], [-8.262, -8.818, 22.338], [-3.989, -11.588, 22.338], [-8.262, -11.588, 22.338], [-3.989, -14.358, 22.338], [-8.262, -14.358, 22.338], [-6.126, -4.664, 22.338], [-1.853, -4.664, 22.338], [-6.126, -7.434, 22.338], [-1.853, -7.434, 22.338], [-6.126, -10.204, 22.338], [-1.853, -10.204, 22.338], [-6.126, -12.973, 22.338], [-1.853, -12.973, 22.338], [-6.126, -6.049, 24.358], [-1.853, -6.049, 24.358], [-6.126, -8.818, 24.358], [-1.853, -8.818, 24.358], [-6.126, -11.588, 24.358], [-1.853, -11.588, 24.358], [-6.126, -14.358, 24.358], [-1.853, -14.358, 24.358], [-3.989, -4.664, 24.358], [-8.262, -4.664, 24.358], [-3.989, -7.434, 24.358], [-8.262, -7.434, 24.358], [-3.989, -10.204, 24.358], [-8.262, -10.204, 24.358], [-3.989, -12.973, 24.358], [-8.262, -12.973, 24.358]]}, "run_times": ["search of a film's placings with PET-MAD (172 atoms): 107 s on 16 vCPUs (AMD EPYC).", "r²SCAN+rVV10 relaxation of a slab, 5 runs (64 to 172 atoms): 51 to 905 s each on 16 vCPUs (AMD EPYC)."]}